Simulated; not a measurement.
{"formula": "HfNiSi", "space_group": "Pnma", "property": "electric field gradients and quadrupole couplings", "method": {"name": "r²SCAN", "program": "our DFT code", "known_error": "In our tests on 74 crystals, 83 quadrupole couplings of various elements lay typically 10% from the measured ones, and within 25% four times in five, though small ones can be far off."}, "notes": ["The gradients are for atoms at rest. Vzz is the tensor's principal value of largest size. A coupling is the size of eQVzz/h, for the isotope's tabulated quadrupole moment Q (Stone, IAEA, INDC(NDS)-0833, 2021).", "Spin–orbit coupling is left out, which can move the gradients at and beside Hf. In our tests it moved some heavy elements' by next to nothing, and Bi's in Bi₂Se₃ by over half.", "The gradient at Ni is less sure than the known error says. In our repeats of gradients over 0.3 × 10²¹ V/m² that passed our other checks, our DFT code's and VASP's sizes differed by over a quarter at 17 of 48 sites of Ni and 12 of 44 of Ir, against 4% of all others."], "caution": "Some of these results are doubtful; see the notes after them.", "structure": {"cell": {"a": 6.393, "b": 3.771, "c": 7.18}, "sites": [["Hf", "4c", 0.0166, 0.25, 0.1856], ["Ni", "4c", 0.1399, 0.25, 0.5616], ["Si", "4c", 0.2725, 0.25, 0.8859]], "relaxed_in": "r²SCAN", "starting_structure": "a calculated one from the Materials Project"}, "values": {"sites": {"Hf": {"Vzz_1e21_V_per_m2": -10.6, "asymmetry": 0.17, "Vzz_axis": "towards a neighbouring Ni", "isotope": "177Hf", "quadrupole_coupling_size_MHz": 861, "highest_NQR_line_MHz": 184}, "Ni": {"Vzz_1e21_V_per_m2": 2.1, "asymmetry": 0.93, "isotope": "61Ni", "quadrupole_coupling_size_MHz": 8.22, "highest_NQR_line_MHz": 4.67}, "Si": {"Vzz_1e21_V_per_m2": 2.53, "asymmetry": 0.02}}}, "ground_state": {"method": "r²SCAN", "program": "our DFT code", "energy_above_hull_meV_per_atom": 0, "magnetic_order": "none"}, "notes_on_the_results": {"notes": ["At Ni and Si, a coarser mesh of k-points may change the gradient by up to a quarter, or by 0.04 × 10²¹ V/m² where it is small.", "Where the asymmetry is near 1, Vzz's sign and axis say little.", "The remaining notes are on the crystal's structure and ground state.", "Learned potentials relaxed some other structures of this formula and put them higher, and DFT didn't calculate them, so one may still be lower."]}, "run_times": {"this_property": ["Our DFT code, r²SCAN single point with electric field gradients (12 atoms, 1,008 k-points): 18 s on 16 vCPUs (AMD EPYC).", "Our DFT code, r²SCAN single point with electric field gradients (12 atoms, 500 k-points): 25 s on 4 vCPUs (AMD EPYC).", "Together these used 6.5 vCPU-minutes."]}}